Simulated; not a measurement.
{"formula": "Pd6AuIn", "space_group": "P-6m2", "property": "Bader charges", "method": {"name": "r²SCAN, with Bader's analysis of the density", "program": "our DFT code", "known_error": "In our tests on over 100 crystals, our DFT code's and VASP's mean charges of an element differed by 0.01 e in the median, and by about 0.3 e at most, in perchlorates, where our DFT code's match a calculation with all the electrons."}, "notes": ["A Bader charge is not an oxidation state: in a salt it's usually smaller, and in an alloy it also counts how the atoms share the space.", "Our own script averages the atoms' charges, and gives any maximum of the density on a bond between two like atoms of a non-metal or metalloid to those atoms.", "Electrons between the atoms, as in an electride, count as an atom's unless the density has a maximum there.", "The values leave out spin–orbit coupling."], "caution": "The crystal's structure or ground state is in some doubt; see the notes after the results.", "values": {"mean_charges_e": {"Pd": -0.11, "Au": -0.17, "In": 0.86}, "mean_basin_volumes_Å3": {"Pd": 15.7, "Au": 17.4, "In": 14.5}}, "structure": {"cell": {"a": 5.609, "c": 4.632}, "sites": [["Pd", "3j", 0.5013, 0.4987, 0], ["Pd", "3k", 0.833, 0.167, 0.5], ["Au", "1a", 0, 0, 0], ["In", "1d", "1/3", "2/3", 0.5]], "relaxed_in": "r²SCAN", "starting_structure": "a calculated one from the Alexandria database"}, "ground_state": {"method": "r²SCAN", "program": "our DFT code", "energy_above_hull_meV_per_atom": 24, "magnetic_order": "none"}, "notes_on_the_results": {"notes": ["The remaining notes are on the crystal's structure and ground state.", "Another structure of this formula, one built by analogy with a form of Pd₆AuCd, in space group C2/m, lies 24 meV per atom below the crystal."]}, "run_times": {"this_property": ["Our DFT code, r²SCAN single point with Bader charges (8 atoms, 891 k-points): 28 s on 4 vCPUs (AMD EPYC)."]}}